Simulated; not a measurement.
{"material": "Pa-3 PdSb₂(111) on Fd-3m HfW₂(111)", "family": "joints between two conductors", "design": {"substrate": "HfW2", "film": "PdSb2", "fit": 1}, "method": "One abrupt interface between two stoichiometric slabs in vacuum, at 0 K, with the film strained to the substrate. Indices are on the axes of each space group's standard setting. Each crystal was relaxed beforehand in r²SCAN+rVV10 in VASP. The learned potential PET-MAD ranked its faces and endings, and with D3 chose the arrangement, and but for magnetic metals and some other magnets set the film's thinning and inner displacements and each slab's far face, which DFT holds as they are. r²SCAN+rVV10 in our DFT code (PAW, 480 eV, dipole correction) relaxed up to 6 Å on each side of the interface, and the same atoms of each slab alone, for up to three pairs of endings. The values are those of the pair with the highest work of separation less the cost of its two cuts, which is the potential's less what the bare slabs gain in DFT. That pair's bare film is then compared, by its shape, with a table, made once beforehand, of the substrates that this library's calculations relaxed for the same cut of its face. Here the most like of them lies clearly above the lowest in a cell that tiles this one, of those with no more paired anions. So the film is also started from that lowest slab, strained to fit, and relaxed and run in the same way as the search's. It ends 0.18 J/m² lower, so the work of separation, the film's bare levels and the contact potential are that film's.", "check_against_measurements": {"summary": "The works were compared with published values for 30 pairs. The 6 pairs of solid elements, whose values rest on estimated surface energies, were 0.27 J/m² off (root mean square), but the 24 of a metal on a carbide, nitride or boride, mostly measured as liquid drops and then raised by 28% (the median by which the solid metals' calculated surface energies exceed their liquids' measured surface tensions), were 1.3 J/m² too high on average, and their differences hardly beat predicting none (1.15 against 1.26 J/m²). The work functions of 41 faces, nearly all of elements, were 0.31 eV off, and 0.11 eV too low on average. Works between other compounds, and the distance, are unchecked. About a fifth of the library was added after this comparison: most of its magnets, ordered alloys and semimetals, every crystal of over 24 atoms, and those with Pr, Nd or a noble gas.", "properties": {"work of separation": {"bar": "missed, with an error in a change of 1.18 J/m², against a bar of 0.45 and 1.44 for predicting no change", "least_change_taken_as_resolved": "1.45 J/m²"}, "contact potential": {"bar": "missed, with an error in a change of 0.41 eV, against a bar of 0.30 and 0.82 for predicting no change", "least_change_taken_as_resolved": "0.45 eV"}}}, "warnings": ["Nothing tests how far the two crystals would react in time, or whether this interface could be grown. Other faces, endings or oxygen contents can give very different values."], "caution": "Some of these results are doubtful; see the notes after them.", "substrate": {"formula": "HfW2", "space_group": "Fd-3m", "lattice_lengths_A": [7.558, 7.558, 7.558], "face": "(111)", "cells_in_the_ending": 1, "outer_planes_before_relaxing": "W₃, Hf at 1.6 Å, W at 2.2 Å, Hf at 2.7 Å", "on_the_relaxed_bare_face": "each element's outermost atom lies at a depth of 0.0 Å for W and 1.5 Å for Hf", "bare_work_function_eV": 5.13}, "film": {"formula": "PdSb2", "space_group": "Pa-3", "lattice_lengths_A": [6.495, 6.495, 6.495], "face": "(111)", "cells_in_the_ending": 1, "outer_planes_before_relaxing": "Sb, Pd₄ at 0.5 Å, Sb at 0.9 Å, Sb₃ at 1.9 Å", "on_the_relaxed_bare_face": "each element's outermost atom lies at a depth of 0.0 Å for Sb and 1.2 Å for Pd", "note": "The lattice lengths are the unstrained crystal's, and the bare levels the strained film's.", "bare_work_function_eV": 4.7}, "fit": "1 cell of PdSb₂(111) on 3 of HfW₂(111), with [10-1] along [1-21], in 74.2 Å² and 102 atoms; the film is strained by +0.8% and +0.8% in the plane and −0.7% along its normal", "values": {"work_of_separation_J_per_m2": 3.74, "shortest_distance_across_A": 2.74, "contact_potential_eV": -0.44}, "standard_errors": {}, "definitions": {"work_of_separation_J_per_m2": "The energy to part the interface into two relaxed slabs, with the film still strained.", "shortest_distance_across_A": "The shortest distance between an atom of the substrate and one of the film.", "contact_potential_eV": "The film's work function less the substrate's, on the bare faces that join."}, "search": ["the learned potential PET-MAD, with D3's dispersion, relaxed 126 placings of 9 pairs of endings, and has a work of separation of 3.92 J/m² for this one, against its own bare slabs", "HfW₂ ends, before relaxing and in one cell of its face, in W₃, Hf at 1.6 Å, W at 2.2 Å, Hf at 2.7 Å", "PdSb₂ ends, before relaxing and in one cell of its face, in Sb, Pd₄ at 0.5 Å, Sb at 0.9 Å, Sb₃ at 1.9 Å"], "other_endings": ["with PdSb₂ ending in Pd₄, Sb at 0.5 Å, Sb₃ at 1.4 Å, Sb₃ at 2.3 Å, the search's own cells rank 0.31 J/m² behind in the same DFT, and that pair was taken no further", "with HfW₂ ending in Hf, W₃ at 1.6 Å and PdSb₂ ending in Pd₄, Sb at 0.5 Å, Sb₃ at 1.4 Å, Sb₃ at 2.3 Å, the search's own cells rank 0.88 J/m² behind in the same DFT, and that pair was taken no further"], "bonding": "shortest distance across 2.74 Å (Pd–W, the film's atom first); contacts within 1.17 times their covalent radii and 0.7 Å of both atoms' shortest: Pd–W 18.9 per nm² at 2.74–3.24 Å, Sb–W 27.0 per nm² at 2.80–3.16 Å, Pd–Hf 1.3 per nm² at 2.83 Å, Sb–Hf 2.7 per nm² at 2.91–2.93 Å", "structure": {"cell_A": [[0.0, 9.257, 0.0], [-8.017, -4.628, 0.0], [0.0, 0.0, 40.32]], "symbols": "Hf W Hf W W W Hf W Hf W W W Hf W Hf W W W Hf W Hf W W W Hf W Hf W W W Hf W Hf W W W Hf W Hf W W W Hf W Hf W W W Hf W Hf W W W Sb Sb Sb Sb Sb Sb Sb Pd Pd Pd Pd Sb Sb Sb Sb Sb Sb Sb Sb Pd Pd Pd Pd Sb Sb Sb Sb Sb Sb Sb Sb Pd Pd Pd Pd Sb Sb Sb Sb Sb Sb Sb Sb Pd Pd Pd Pd Sb", "substrate_atoms": 54, "positions_from_the_learned_potential_A": [[-2.67, 1.55, 7.05], [-5.33, 0.0, 7.47], [-5.33, 3.09, 7.97], [-1.33, 0.77, 9.59], [-4.0, 0.77, 9.58], [-2.67, 3.08, 9.59], [-5.34, 3.09, 11.22], [-2.67, 1.54, 11.76], [-5.34, 0.0, 12.32], [-4.01, 2.31, 13.95], [-6.68, 2.32, 13.96], [-2.67, -0.0, 13.94], [-5.35, -0.0, 15.62], [-5.35, 3.09, 16.14], [-2.67, 1.55, 16.58], [-6.66, 3.88, 18.38], [-4.0, 3.82, 18.35], [-5.35, 1.49, 18.37], [-5.34, -3.08, 7.05], [-8.01, 4.63, 7.47], [-8.0, -1.54, 7.97], [-4.0, 5.4, 9.59], [-6.68, 5.4, 9.58], [-5.34, -1.54, 9.59], [-8.01, -1.54, 11.22], [-5.34, 6.17, 11.76], [0.0, 0.0, 12.32], [-6.68, -2.31, 13.97], [-1.33, 2.31, 13.95], [-5.34, 4.63, 13.96], [-8.01, -4.62, 15.62], [-8.01, -1.54, 16.15], [-5.36, -3.09, 16.68], [-1.37, 3.86, 18.35], [-6.71, -0.77, 18.42], [-8.0, -3.11, 18.38], [-8.01, 1.55, 7.05], [-2.66, 4.63, 7.47], [-2.66, 7.72, 7.97], [-6.68, 0.77, 9.59], [-1.33, 5.4, 9.58], [-8.01, 3.08, 9.59], [-2.67, 7.71, 11.22], [-8.01, 1.54, 11.76], [-2.67, 4.63, 12.32], [-1.34, 6.94, 13.94], [-4.01, -2.31, 13.95], [-0.0, 4.63, 13.95], [-2.68, 4.63, 15.6], [-2.68, -1.54, 16.13], [-8.01, 1.53, 16.59], [-4.08, -0.78, 18.29], [-1.31, 8.5, 18.25], [-2.68, 6.14, 18.24], [-7.99, 2.46, 33.27], [-5.6, -1.99, 33.26], [-2.63, 2.79, 33.26], [-7.4, -4.03, 32.19], [-3.49, 5.38, 32.18], [-5.32, 1.9, 32.19], [-0.06, 4.17, 31.78], [-5.4, 4.17, 30.72], [-5.42, -0.52, 30.98], [-1.44, 1.9, 30.98], [-1.33, 6.5, 30.98], [-2.73, -0.46, 30.54], [-3.34, 3.01, 29.49], [-7.43, 2.96, 29.49], [-5.43, -2.73, 29.49], [-2.02, 5.36, 28.61], [-6.06, 0.64, 28.61], [-0.11, 1.87, 28.61], [-2.73, -0.46, 27.65], [-0.06, 4.17, 27.21], [-0.06, 8.8, 27.21], [-4.07, 6.48, 27.21], [-4.06, 1.85, 27.21], [-5.4, 4.17, 26.77], [-6.08, -1.62, 25.83], [-2.06, 3.01, 25.83], [-0.05, 6.48, 25.83], [-4.73, 0.7, 24.87], [-0.72, 0.69, 24.87], [-2.74, 6.48, 24.87], [-5.33, 4.2, 23.94], [-2.81, -0.51, 23.45], [-2.67, 4.22, 23.53], [-6.69, 1.89, 23.51], [-6.7, -2.83, 23.47], [-7.95, -0.44, 23.15], [-0.68, 7.74, 22.31], [-4.92, -1.47, 21.98], [-2.62, 1.85, 22.33], [-7.26, -4.02, 20.97], [-2.86, 4.85, 20.82], [-5.24, 2.78, 20.96], [-0.11, 6.29, 19.51], [-5.2, 6.23, 19.5], [-6.44, 0.37, 21.0], [-0.47, 2.99, 20.83], [-2.73, 7.55, 20.6], [-2.65, 1.37, 19.5]], "relaxed_positions_A": [[-2.67, 1.55, 7.05], [-5.33, 0.0, 7.47], [-5.33, 3.09, 7.97], [-1.33, 0.77, 9.59], [-4.0, 0.77, 9.58], [-2.67, 3.08, 9.59], [-5.34, 3.09, 11.22], [-2.67, 1.54, 11.76], [-5.34, 0.0, 12.32], [-4.01, 2.32, 13.95], [-6.68, 2.32, 13.96], [-2.67, -0.0, 13.94], [-5.35, -0.0, 15.62], [-5.35, 3.09, 16.16], [-2.68, 1.54, 16.57], [-6.65, 3.9, 18.38], [-3.98, 3.82, 18.37], [-5.37, 1.48, 18.38], [-5.34, -3.08, 7.05], [-8.01, 4.63, 7.47], [-8.0, -1.54, 7.97], [-4.0, 5.4, 9.59], [-6.68, 5.4, 9.58], [-5.34, -1.54, 9.59], [-8.01, -1.54, 11.22], [-5.34, 6.17, 11.76], [0.0, 0.0, 12.32], [-6.68, -2.32, 13.97], [-1.33, 2.31, 13.96], [-5.34, 4.63, 13.96], [-8.01, -4.63, 15.61], [-8.01, -1.55, 16.17], [-5.35, -3.09, 16.68], [-1.36, 3.86, 18.34], [-6.69, -0.76, 18.44], [-8.0, -3.11, 18.41], [-8.01, 1.55, 7.05], [-2.66, 4.63, 7.47], [-2.66, 7.72, 7.97], [-6.68, 0.77, 9.59], [-1.33, 5.4, 9.58], [-8.01, 3.08, 9.59], [-2.67, 7.71, 11.22], [-8.01, 1.54, 11.76], [-2.67, 4.63, 12.32], [-1.34, 6.94, 13.94], [-4.01, -2.31, 13.95], [0.0, 4.62, 13.96], [-2.68, 4.62, 15.6], [-2.68, -1.54, 16.14], [-8.01, 1.53, 16.58], [-4.06, -0.78, 18.28], [-1.32, 8.52, 18.26], [-2.68, 6.13, 18.3], [-7.98, 2.44, 33.34], [-5.59, -2.01, 33.33], [-2.62, 2.77, 33.33], [-7.39, -4.04, 32.25], [-3.48, 5.36, 32.25], [-5.31, 1.88, 32.26], [-0.05, 4.15, 31.85], [-5.39, 4.15, 30.78], [-5.41, -0.54, 31.04], [-1.43, 1.88, 31.05], [-1.32, 6.48, 31.05], [-2.72, -0.48, 30.61], [-3.33, 3.0, 29.56], [-7.42, 2.94, 29.56], [-5.42, -2.74, 29.56], [-2.01, 5.35, 28.68], [-6.05, 0.62, 28.68], [-0.1, 1.86, 28.68], [-2.72, -0.48, 27.72], [-0.05, 4.15, 27.28], [-0.05, 8.78, 27.28], [-4.06, 6.46, 27.28], [-4.05, 1.84, 27.28], [-5.39, 4.15, 26.84], [-6.06, -1.64, 25.9], [-2.05, 3.0, 25.9], [-0.04, 6.47, 25.9], [-4.72, 0.69, 24.94], [-0.71, 0.67, 24.94], [-2.73, 6.47, 24.94], [-5.34, 4.18, 24.01], [-2.78, -0.51, 23.49], [-2.69, 4.19, 23.6], [-6.71, 1.87, 23.58], [-6.68, -2.83, 23.56], [-7.98, -0.48, 23.17], [-0.65, 7.77, 22.34], [-4.96, -1.47, 21.96], [-2.7, 1.85, 22.39], [-7.23, -3.89, 21.03], [-2.94, 4.9, 20.84], [-5.28, 2.73, 20.97], [-0.1, 6.32, 19.48], [-5.19, 6.25, 19.5], [-6.58, 0.35, 21.03], [-0.66, 2.98, 20.84], [-2.7, 7.63, 20.63], [-2.65, 1.39, 19.5]], "largest_force_eV_per_A": 0.029}, "notes_on_the_results": {"warnings": ["The joined cell has rearranged, moving an atom of Sb in PdSb₂ by 2.3 Å, and another search could end elsewhere.", "Alone, the slab of PdSb₂ has rearranged, moving an atom of Sb by 2.0 Å. Its bare levels are that slab's, and the work is measured against it.", "The joined cell is the search's own, and wasn't started again from the lower bare film, so it may not be the lowest. A lower one would have a higher work, and could have another line-up and dipole.", "The comparison with measurements had each search's own bare slabs and joined cell, so it doesn't test a work that is found this way."]}, "run_times": ["structure search with the learned potential PET-MAD and D3 (102 atoms): 536 s on 16 vCPUs (AMD EPYC).", "r²SCAN+rVV10 relaxation of a slab in our DFT code, 7 runs (48 to 102 atoms): 37 to 697 s each on 16 vCPUs (AMD EPYC, Intel Xeon).", "r²SCAN+rVV10 single point of a slab in our DFT code, 7 runs (48 to 102 atoms): 62 to 728 s each on 16 vCPUs (AMD EPYC, Intel Xeon).", "r²SCAN+rVV10 relaxation of the film that starts from the table's slab in our DFT code (48 atoms): 122 s on 16 vCPUs (Intel Xeon).", "r²SCAN+rVV10 single point of the film that starts from the table's slab in our DFT code (48 atoms): 67 s on 16 vCPUs (Intel Xeon)."]}